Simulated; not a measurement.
{"film": "amorphous In–Ga oxide (In:Ga = 1:2)", "atoms_in_a_cell": {"In": 24, "Ga": 48, "O": 108}, "method": "Plane-wave PAW calculations in our DFT code, on periodic amorphous cells of about 72 metal atoms, which a learned potential quenched and r²SCAN relaxed. The other methods are single points there, and the nuclei are at rest. DD-PBE0 has 1/ε∞ of exact exchange, and HISS is a double range-separated hybrid. DD-RSH-CAM has Thomas and Fermi's range here, counting the d shells, which isn't fitted to ε(q) as the published method's is. In the gaps that share is 0.284 and that range 1.29 Å⁻¹, while for ε∞ DD-PBE0's share is 1.11 over r²SCAN's ε∞ of the cell. The structures are from the one k-point (¼, ¼, ¼), and the levels and masses from a 2×2×2 mesh that includes Γ. Permittivities are by perturbation theory, with the field on a shifted 2×2×2 mesh. The middle of the smooth cutoff is at 540 eV, or 510 in the hybrids and 570 in TASK, and the ageing's trials were at 330.", "film's_making": "The film is modelled by 8 cubic, periodic and stoichiometric cells of 180 atoms, with no surface and no hydrogen of their own. A learned potential cooled each from a melt, at 10 K/ps from 1,900 to 700 K, at no pressure. r²SCAN relaxed the cells to zero pressure, though a cube keeps a shear stress of about 1 GPa, and aged them: it put a vacancy (neutral, and +2) or a proton at each O, or a hydride beside each metal atom, relaxed, undid that and relaxed again, and kept any form that was over 0.04 eV lower with no O–O or metal–metal bond. A wider search can still find lower ones. A sputtered or ALD film isn't made so, and its structure may differ.", "definitions": "The gap is from the highest filled level to the lowest empty one. The former is a localised tail state, so it isn't a Tauc gap. An edge's zero is the electrostatic potential within 0.5 Å of the O nuclei, less the free atom's, as a mean. It depends on the PAW datasets, so only changes between films in one method mean anything. Those aren't band offsets, since the zero moves with O's neighbours, as a core level does. The mass is the mean of three at the conduction band's minimum, with no carriers. The ions' part is harmonic and at fixed strain, and one soft mode can raise it greatly, so a film's is its cells' median. A metal atom is bonded to each O within 2.65 Å for In, 2.4 for Ga and 2.5 for Zn. The number of atoms that a state is spread over is the inverse of the sum of their shares' squares. Bragg strength is the mean of the three largest |⟨exp(ik·r)⟩|², and crystal-like atoms are counted by Steinhardt's q₆, each for the more ordered of the cations and the anions. A cell that passed 0.35 or 25% was dropped.", "known_errors": "In one cell of InGaZnO₄, Γ alone gave gaps within 0.05 eV (1.1%) of this mesh's in r²SCAN, TASK, HSE06, PBE0, DD-RSH-CAM and G₀W₀, and finer meshes raised r²SCAN's ε∞ by 0.4%. G₀W₀'s gap there, at Γ, was 21% wider from HSE06 than from r²SCAN. Before any ageing, eight cells of InGaZnO₄ that were three times as large had mean gaps at Γ 11 ± 4% narrower in r²SCAN and 7 ± 2% in HSE06 than eight of this size (with standard errors). So the gap isn't converged in size, probably since a larger cell holds a deeper tail state. In r²SCAN those cells were 1.3 ± 0.8% denser, and their mean bonds 0.1 to 0.2% longer. For ten cells drawn at random across the films, r²SCAN in VASP (at 600 eV, with its own PAW datasets) gave gaps at Γ 1.2 to 2.7% narrower than our DFT code's, and pressures of 0.8 to 1.1 GPa, which our DFT code's stiffnesses turn into 0.8 to 1.2% more volume. With harder datasets, at 750 eV and Γ alone, one of them had −0.6 GPa.", "lab_check": "Against measured films, r²SCAN's densities of InGaZnO₄, In₂O₃ and Ga₂O₃ were 2.3% off and the peaks of six bond lengths 0.9% (root mean squares), within our bars of 5 and 2%. Ten measured gaps, of eight compositions from In:Ga:Zn 1:0:1 to Ga₂O₃, were compared with the nearest of ours. On average HSE06's were 21% too narrow, which misses our bar of 15%, r²SCAN's 56%, TASK's 25% and those of G₀W₀ on r²SCAN 6%, while HISS's were 8% too wide, DD-PBE0's 9% and DD-RSH-CAM's 34%. A measured gap is an extrapolated onset, which leaves out the tail states that set these. HSE06's changes with composition were off by 18% of the measured changes (0.14 eV), within our bar of 50%. With no bar set, for InGaZnO₄ and Ga₂O₃ the root of DD-PBE0's ε∞ was 3 to 5% under the refractive index at 620 to 980 nm, and that ε∞ with the ions' part was 1 and 10% over the static permittivity. The masses and edges weren't checked.", "cell": 6, "structure_in_r²SCAN": {"cube's_side_Å": 13.0655, "positions_Å": ["In 11.515 2.569 8.669", "In 5.674 4.446 10.325", "In 8.447 5.260 11.941", "In 4.232 10.200 6.157", "In 0.390 11.290 10.461", "In 3.329 0.451 1.379", "In 9.584 0.221 4.969", "In 0.564 5.767 4.602", "In 3.212 9.074 9.453", "In 9.731 10.618 10.326", "In 2.743 6.303 12.014", "In 5.344 9.550 12.932", "In 3.450 0.827 5.115", "In 12.175 10.269 5.122", "In 9.342 9.835 6.909", "In 6.512 10.061 9.555", "In 0.578 1.990 2.748", "In 0.971 2.738 6.481", "In 4.016 11.709 11.252", "In 1.745 11.790 7.078", "In 8.481 13.010 8.067", "In 8.295 5.626 4.722", "In 1.404 7.929 7.019", "In 10.989 3.094 12.996", "Ga 11.627 12.350 7.813", "Ga 5.023 12.598 8.017", "Ga 3.311 7.367 1.797", "Ga 12.866 8.026 2.277", "Ga 2.746 5.449 8.613", "Ga 11.913 9.135 8.311", "Ga 4.837 10.675 3.127", "Ga 1.572 10.476 3.470", "Ga 3.907 2.456 8.126", "Ga 3.635 2.215 11.958", "Ga 6.509 1.620 6.409", "Ga 0.306 7.678 10.407", "Ga 1.556 1.329 9.721", "Ga 10.819 5.577 10.001", "Ga 8.744 8.436 12.243", "Ga 8.816 2.476 10.243", "Ga 11.190 3.358 5.074", "Ga 13.059 0.164 4.906", "Ga 7.542 5.173 2.014", "Ga 6.733 12.995 2.632", "Ga 5.866 2.896 3.478", "Ga 7.272 8.488 2.063", "Ga 0.744 4.123 11.058", "Ga 10.932 5.660 2.718", "Ga 7.543 2.277 0.589", "Ga 7.162 11.479 5.551", "Ga 0.396 1.186 12.456", "Ga 5.893 5.141 7.145", "Ga 0.605 5.173 1.199", "Ga 10.769 6.755 6.701", "Ga 12.800 12.287 1.441", "Ga 3.206 3.951 1.770", "Ga 10.628 0.065 11.720", "Ga 11.751 9.793 13.033", "Ga 7.540 7.093 9.626", "Ga 6.634 8.096 6.557", "Ga 3.942 7.008 5.012", "Ga 3.442 4.047 5.083", "Ga 9.632 8.369 3.806", "Ga 9.530 11.303 2.033", "Ga 11.286 6.581 12.790", "Ga 10.373 1.520 2.426", "Ga 7.478 12.305 12.669", "Ga 8.686 3.340 7.066", "Ga 5.654 6.413 12.847", "Ga 1.853 10.036 0.427", "Ga 12.803 5.325 7.911", "Ga 6.180 1.081 10.607", "O 4.968 12.401 2.346", "O 6.923 1.036 12.391", "O 11.110 7.496 2.949", "O 6.840 3.571 6.801", "O 12.678 9.365 9.945", "O 7.948 7.527 3.478", "O 4.573 5.172 11.956", "O 6.611 1.763 2.168", "O 12.929 9.371 6.817", "O 1.381 3.670 1.895", "O 6.414 5.678 8.851", "O 9.068 6.193 10.078", "O 10.257 9.736 4.945", "O 8.226 11.118 8.955", "O 10.060 12.814 2.934", "O 6.121 11.301 12.046", "O 4.230 4.242 8.529", "O 0.611 6.401 2.602", "O 8.410 1.540 6.527", "O 11.396 11.913 10.586", "O 3.019 0.986 8.746", "O 6.613 6.578 1.329", "O 3.072 7.247 8.305", "O 3.717 0.401 12.366", "O 10.811 10.717 8.225", "O 4.424 5.363 5.895", "O 0.907 11.404 4.990", "O 10.290 1.827 11.178", "O 5.585 10.971 4.765", "O 9.574 4.269 5.798", "O 10.548 0.661 8.274", "O 4.867 9.426 10.705", "O 9.342 2.005 0.914", "O 3.272 10.174 3.968", "O 4.144 3.654 3.363", "O 9.081 12.119 11.832", "O 0.140 9.297 3.550", "O 4.282 7.663 0.105", "O 11.782 2.480 1.798", "O 8.959 11.847 6.310", "O 11.844 6.832 11.037", "O 11.326 10.982 1.339", "O 7.611 12.710 4.192", "O 10.386 8.233 7.787", "O 4.976 2.473 10.704", "O 3.744 12.355 6.529", "O 4.223 6.963 3.257", "O 0.897 0.209 10.997", "O 0.812 5.439 12.468", "O 12.237 8.083 0.513", "O 5.411 1.484 7.889", "O 1.218 0.733 0.949", "O 2.877 5.654 1.099", "O 7.744 1.117 9.638", "O 1.431 0.630 6.036", "O 11.846 4.718 3.996", "O 9.700 7.068 5.304", "O 11.903 0.253 0.011", "O 1.879 8.514 1.474", "O 12.427 4.337 9.705", "O 10.442 4.651 11.730", "O 4.890 8.240 5.977", "O 7.878 12.150 1.394", "O 1.334 11.256 1.813", "O 6.859 4.408 3.577", "O 1.976 8.047 11.073", "O 7.572 3.602 10.939", "O 2.113 7.120 5.272", "O 5.071 10.666 8.098", "O 9.455 6.895 12.980", "O 1.449 4.685 7.538", "O 2.614 1.065 3.266", "O 5.349 12.661 9.886", "O 12.049 3.523 6.797", "O 2.072 5.260 10.290", "O 0.397 1.959 8.482", "O 8.171 8.887 10.542", "O 6.818 6.548 11.410", "O 6.925 8.303 8.368", "O 3.496 10.648 13.046", "O 0.221 7.125 8.638", "O 5.509 1.682 4.839", "O 2.509 9.794 7.339", "O 12.777 2.082 4.739", "O 12.846 2.858 12.110", "O 12.595 6.476 6.259", "O 0.335 10.494 12.501", "O 9.522 3.271 8.722", "O 11.707 5.265 1.030", "O 7.518 9.615 6.007", "O 10.284 9.489 12.020", "O 5.634 9.462 2.051", "O 9.214 5.121 2.773", "O 8.923 9.652 2.482", "O 2.087 2.645 11.027", "O 11.624 12.440 5.862", "O 7.004 6.339 6.209", "O 10.953 5.619 8.136", "O 6.577 12.691 6.892", "O 7.452 4.115 0.498", "O 12.734 0.047 3.085", "O 3.823 2.604 0.697", "O 7.363 8.928 0.238", "O 2.459 10.957 10.053", "O 0.253 12.054 8.412", "O 3.282 2.625 6.314", "O 1.662 4.047 4.787", "O 10.085 2.084 4.189"], "greatest_shear_stress_from_being_held_cubic_GPa": 1.6}, "network_in_r²SCAN": {"percent_of_atoms_by_their_number_of_bonds": {"In": {"5": 38, "6": 58, "7": 4}, "Ga": {"4": 67, "5": 31, "6": 2}, "O": {"2": 2, "3": 77, "4": 21}}, "bonds'_quartiles_Å": {"In–O": [2.111, 2.16, 2.223], "Ga–O": [1.841, 1.869, 1.918]}, "percent_of_linked_polyhedra_that_share": {"a corner": 82, "an edge": 17, "a face": 0}, "radius_of_a_cell's_widest_void_to_the_nuclei_Å": 2.5, "Bragg_strength": 0.17, "percent_of_crystal-like_atoms": 2, "mean_Bader_charges_e": {"In": 1.97, "Ga": 1.96, "O": -1.31}}, "edge_states_in_HSE06": {"highest_filled": {"atoms_that_it_is_spread_over": 11, "percent_on": {"In": 3, "Ga": 3, "O": 94}}, "lowest_empty": {"atoms_that_it_is_spread_over": 151, "percent_on": {"In": 23, "Ga": 24, "O": 53}}}, "warnings_on_these_values": ["permittivities: soft_polar_mode"], "values": {"gap, in eV": {"r²SCAN": 1.98, "TASK": 3.04, "HSE06": 3.03, "HISS": 4.01, "DD-PBE0": 4.07, "DD-RSH-CAM": 4.78, "G₀W₀ on r²SCAN": 3.54}, "valence edge against a reference at the O atoms, in eV": {"r²SCAN": -10.49, "TASK": -11.04, "HSE06": -11.24, "HISS": -12.27, "DD-PBE0": -11.89, "DD-RSH-CAM": -12.61}, "conduction edge against a reference at the O atoms, in eV": {"r²SCAN": -8.51, "TASK": -7.99, "HSE06": -8.2, "HISS": -8.26, "DD-PBE0": -7.82, "DD-RSH-CAM": -7.83}, "electron's effective mass, in m₀": {"r²SCAN": 0.25, "TASK": 0.305, "HSE06": 0.27}, "optical permittivity ε∞": {"r²SCAN": 3.86, "DD-PBE0": 3.53}, "ions' part of the static permittivity": {"r²SCAN": 9.2}, "density, in g/cm³": {"r²SCAN": 5.83}, "mean In–O bond, in Å": {"r²SCAN": 2.181}, "mean Ga–O bond, in Å": {"r²SCAN": 1.894}, "mean number of bonds of In": {"r²SCAN": 5.67}, "mean number of bonds of Ga": {"r²SCAN": 4.35}, "mean number of bonds of O": {"r²SCAN": 3.19}}, "ageing_in_r²SCAN": {"trials": 396, "of_which_lowered_the_cell": 0, "lower_forms_taken": 0, "each_cell's_fall_in_energy_eV": [0.0], "like_trials_afterwards_at_random_sites": 24, "falls_of_over_0.04_eV_in_those": []}, "note_on_the_runs": "A run of the ageing, or of its test, holds dozens to hundreds of relaxations, of which only the longest gives the steps and atoms below. A figure in a warning there is one run's.", "run_times": ["anneals by molecular dynamics, and relaxations with a learned potential, and not DFT, 7 runs (180 atoms): 150 to 1,109 s each on one shared H100.", "r²SCAN relaxation of the atoms and the volume, in our DFT code (180 atoms): 40 s on 16 vCPUs (AMD EPYC).", "r²SCAN relaxations that age the cell, in our DFT code, 2 runs (180 to 181 atoms): 243 to 1,219 s each on one H200.", "permittivities by perturbation theory, in r²SCAN and then DD-PBE0, in our DFT code (180 atoms): 199 s on one H200.", "single points in r²SCAN, TASK, HSE06, HISS, DD-PBE0, DD-RSH-CAM, with the search for lower states, in our DFT code (180 atoms): 201 s on one H200.", "G₀W₀ on r²SCAN, in our DFT code (180 atoms): 39 s on one H200.", "effective masses by perturbation theory, in r²SCAN, TASK and HSE06, in our DFT code (180 atoms): 24 s on one H200.", "r²SCAN relaxations that test the cell's ageing, in our DFT code (179 atoms): 83 s on one H200."]}